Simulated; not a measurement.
{"formula": "SrMn2F6", "space_group": "P-31m", "property": "effective masses", "method": {"name": "r²SCAN+U without spin–orbit coupling or phonons, as the bare bands' conductivity masses, averaged over each edge's carriers at 300 K", "program": "The DFT code and BoltzTraP2 26.3.1"}, "notes": ["A carrier's mass is the harmonic mean over directions.", "The distance to the next band is the least at one k-point, among the states within 0.1 eV of the edge.", "A density-of-states mass is that of one band with both spins which would hold as many carriers.", "The moments are held in their order, which a real crystal may have lost at 300 K. Another order, even of nearly the same energy, can halve or double a heavy mass.", "Values are capped at 50 mₑ. A heavier mass is only rough, and the interpolation's noise can make it far too light.", "These masses can depend strongly on the U, and with the same U two codes differed by a quarter in one of our tests. Real carriers in such a crystal may hop as small polarons, which are left out.", "Coordinates of k are in the reciprocal axes of the conventional cell.", "The remaining notes are on the crystal's structure and ground state.", "In our tests on five chlorides and bromides, the gap in r²SCAN with a U was up to 1.5 eV too narrow. We have tested no fluoride, whose gap may be several eV too narrow.", "r²SCAN+U can choose the wrong magnetic order, or give one to a crystal that really has none."], "caution": "Some of these results are doubtful; see the notes after them.", "values": {"electron_mass_mₑ": 0.54, "electron_masses_by_direction_mₑ": {"in the ab plane": 0.53, "along c": 0.57}, "electron_density_of_states_mass_mₑ": 0.34, "effective_density_of_conduction_states_at_300_K_per_cm3": 5e+18, "conduction_bottom_at": "Γ", "distance_to_the_next_conduction_band_of_its_spin_eV": 3.58, "distance_to_the_conduction_bottom_of_the_other_spin_eV": 0.69, "hole_mass_mₑ": 8.8, "hole_masses_by_direction_mₑ": {"in the ab plane": 6.1, "along c": "over 50"}, "hole_density_of_states_mass_mₑ": 8.3, "effective_density_of_valence_states_at_300_K_per_cm3": 6e+20, "valence_top_at": "near k = (0.66, −0.33, 0.14)", "distance_to_the_next_valence_band_of_its_spin_eV": 0.0, "distance_to_the_valence_top_of_the_other_spin_eV": "over 3"}, "structure": {"cell": {"a": 5.555, "c": 5.147}, "sites": [["Sr", "1a", 0, 0, 0], ["Mn", "2d", "1/3", "2/3", 0.5], ["F", "6k", 0.3552, 0, 0.2803]], "relaxed_in": "r²SCAN+U (U = 1.7 eV on Mn)", "starting_structure": "a calculated one from the Alexandria database"}, "ground_state": {"method": "r²SCAN+U", "program": "dft", "energy_above_hull_meV_per_atom": 37, "magnetic_order": "ferromagnetic", "kind_of_order_is_decided_in_this_method": false}, "notes_on_the_results": {"notes": ["Holes, whose edge lies at a point near k = (0.66, −0.33, 0.14): 6.10 mₑ in the ab plane and 68 along c, with a harmonic mean of 8.75. Their density-of-states mass, that of one band with both spins which would hold as many carriers as all their valleys do, is 8.29 mₑ. At the edge's own wavevector, the next band of its spin lies 0.32 eV lower. Among the states within 0.1 eV of the edge, that vertical distance falls to zero. The other spin's edge lies about 3.33 eV lower.", "The remaining notes are on the crystal's structure and ground state.", "The magnetic order is undecided, since the lowest states are too close to rank with confidence.", "The gap depends on the order: in r²SCAN+U and on the same k-points, another state, with opposed spins and no net moment, has a gap that is 0.29 eV wider."], "on_the_method": {"known_error": "We have no test on magnets or on bands as narrow as its holes', whose masses depend strongly on the functional and the U, and whose real carriers often hop as small polarons."}}, "run_times": {"this_property": ["r²SCAN+U single point with band energies, 5 runs (9 atoms, 384 k-points, spin-polarised): from 11 s (bands at 53 k-points) to 23 s (bands at 320 k-points) on 16 vCPUs (AMD EPYC), summing to 79 s.", "r²SCAN+U single point with band energies (9 atoms, 384 k-points, bands at 1 k-point, spin-polarised): 13 s on 4 vCPUs (AMD EPYC).", "BoltzTraP2, band interpolation and Boltzmann transport (9 atoms, 5 bands, 315 irreducible k-points): 8 s on 4 vCPUs (AMD EPYC).", "Together these used 22 vCPU-minutes."]}}